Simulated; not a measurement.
{"formula": "SrAu2O2", "space_group": "I4_1/amd", "property": "relaxed structure and formation energy", "method": {"name": "r²SCAN", "program": "dft", "known_error": "On oxides and halides in our tests, it missed measured formation enthalpies by 0.07 eV per atom and volumes by 1% on average. Its competing phases and elements may have used any of our builds. Put on one zero, their energies agreed within 0.13 meV per atom in nine of ten, but about one magnetic run in fifty ended in another state."}, "notes": ["The values with spin–orbit coupling rest on a further run, with no atom moved. All the others leave it out.", "The hull is built from a list of measured and predicted phases of these elements, in the same method. Most of those were relaxed by a learned potential and then loosely by DFT, which in a few left the potential's cell as it was.", "In our tests the cohesive energies of 22 transition metals missed by 0.4 eV per atom on average, and a compound carries its elements' errors in proportion.", "The formation energy is relative to fcc Sr (ferromagnetic in r²SCAN, unlike the real metal; the moments lower that metal by about 8 meV per Sr atom), fcc Au and O₂ molecules.", "Our list of phases has no other structure of this formula, so none was compared.", "In our tests on compounds of Rh, Ir, Pd, Pt or Au with oxygen or a halogen, the gap in r²SCAN was typically 30 to 50% narrower than HSE06's, which may itself be too wide.", "With spin–orbit coupling a gap in r²SCAN is usually too narrow, so it needn't be nearer the real one than the gap without."], "caution": "Some of these results are doubtful; see the notes after them.", "structure": {"origin_choice": 2, "cell": {"a": 5.83, "c": 10.311}, "sites": [["Sr", "4a", 0, 0.75, 0.125], ["Au", "8d", 0, 0, 0.5], ["O", "8e", 0, 0.25, 0.1114]], "relaxed_in": "r²SCAN", "before_relaxation": {"source": "a guess, made by putting other elements into a known structure and scaling its cell", "space_group": "I4_1/amd", "origin_choice": 2, "cell": {"a": 5.727, "c": 10.326}, "sites": [["Sr", "4a", 0, 0.75, 0.125], ["Au", "8d", 0, 0, 0.5], ["O", "8e", 0, 0.25, 0.1248]]}}, "values": {"formation_energy_eV_per_atom": -1.232, "energy_above_hull_meV_per_atom": 158, "cohesive_energy_eV_per_atom": 4.1, "band_gap_eV": 1.82, "gap_is_direct": true, "least_direct_gap_eV": 1.82, "density_g_per_cm3": 9.73, "volume_Å3_per_atom": 17.52, "magnetic_order": "none", "formation_energy_with_spin_orbit_eV_per_atom": -1.223, "band_gap_with_spin_orbit_eV": 1.36, "least_direct_gap_with_spin_orbit_eV": 1.36, "dimensions_of_bonding": 3, "is_polar": false, "nearest_neighbours_Å": {"Au–O": 2.04, "Sr–O": 2.44}, "neighbours": {"Sr": "6 O (2 at 2.44 and 4 at 2.92 Å, the nearest two 180° apart) [SrO₆ octahedron, uneven bonds]", "Au": "2 O at 2.04 Å (180° apart) and 2 Au at 2.92 Å", "O": "2 Au at 2.04 Å (91° apart) and 3 Sr (1 at 2.44 and 2 at 2.92 Å)"}, "shortest_distances_of_other_pairs_Å": {"Sr–Au": 3.5, "Sr–Sr": 3.89}, "lowest_mixture_of_other_formulas": [{"formula": "Sr5Au2O8", "space_group": "I4/mmm", "share_of_atoms": 0.5, "formation_energy_eV_per_atom": -2.2, "structure_is_from": "the Materials Project"}, {"formula": "Au", "share_of_atoms": 0.267}, {"formula": "SrAu2O4", "space_group": "I4_1/a", "share_of_atoms": 0.233, "formation_energy_eV_per_atom": -1.245, "structure_is_from": "the Materials Project"}], "energy_above_that_mixture_meV_per_atom": 158}, "notes_on_the_results": {"notes": ["A learned potential took the relaxation's first steps, and DFT finished it. Its relaxation looked for no distortion of lower symmetry, except any that an order of spins or orbitals brings. A separate calculation of its harmonic phonons, in the same method, gave an imaginary mode. That may mean that the crystal would distort at 0 K. These values are for the structure as given.", "Through its 6 O, Sr shares edges with 4 Sr, and corners with 4 Sr (Sr–O–Sr 175°). That count leaves out Au.", "The relaxed crystal is itself among the listed phases, one built by analogy.", "No moments survive from a start with parallel spins.", "The band gap is direct, at Γ."]}, "run_times": {"relaxation_and_ground_state": ["The learned potential PET-MAD, first guess at the structure, which DFT may not use (10 atoms): 12 s on 4 vCPUs (Intel Xeon).", "r²SCAN single point, 3 runs (10 atoms): from 6 s (32 k-points) to 15 s (75 k-points, spin-polarised) on 4 vCPUs (Intel Xeon), summing to 34 s.", "r²SCAN relaxation (10 atoms, 75 k-points, 5 steps): 9 s on 4 vCPUs (AMD EPYC).", "r²SCAN single point with band energies, 2 runs (10 atoms, 75 k-points): 10 s (bands at 15 k-points) and 13 s (bands at 38 k-points) on 4 vCPUs (Intel Xeon).", "r²SCAN+SOC single point with band energies (10 atoms, 32 k-points, bands at 10 k-points): 20 s on 4 vCPUs (Intel Xeon).", "r²SCAN+SOC single point with band energies (10 atoms, 32 k-points, with a search for the band edges over many further k-points): 10 s on 16 vCPUs (AMD EPYC).", "Together these used 9.2 vCPU-minutes."]}}